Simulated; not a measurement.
{"formula": "Cu2GeS3", "space_group": "Cc", "property": "sound and Debye temperature", "units": {"Debye temperature": "K", "longitudinal speed of sound": "km/s", "transverse speed of sound": "km/s"}, "notes": ["The starting structure is a calculated one from the Materials Project, with 12 atoms in the primitive cell.", "A method without structure_from relaxed the crystal itself. Its time sums all of its runs on this crystal, with any search of magnetic orders. A method with structure_from starts from that ground state, whose runs its time leaves out, and so does one with relaxed_again_from, which then relaxes the crystal by its own method. Runs on elements and free atoms, which many crystals share, are mostly left out too. Machines differ, so like runs' times can differ severalfold. K-points are counted before symmetry."], "calculated": {"the local density approximation": [{"method": "LDA, from the elastic constants", "program": "our DFT code", "structure_from": "LDA", "calculation": "Christoffel's equation for sound", "values": {"longitudinal speed of sound": 5.59, "transverse speed of sound": 2.89, "Debye temperature": 368}, "vCPU_hours": 7.3, "longest_run": "Our DFT code, LDA relaxation in a fixed cell for the elastic constants (12 atoms, 11×11×11 k-mesh, 6 steps): 6.4 min on 16 vCPUs (AMD EPYC)"}], "GGAs": [{"method": "AM05, from the elastic constants", "program": "VASP 6.6.1", "structure_from": "AM05", "calculation": "Christoffel's equation for sound", "values": {"longitudinal speed of sound": 5.37, "transverse speed of sound": 2.84, "Debye temperature": 357}}, {"method": "BLYP, from the elastic constants", "program": "our DFT code", "structure_from": "BLYP", "calculation": "Christoffel's equation for sound", "values": {"longitudinal speed of sound": 4.96, "transverse speed of sound": 2.77, "Debye temperature": 334}, "vCPU_hours": 7.0, "longest_run": "Our DFT code, BLYP relaxation in a fixed cell for the elastic constants (12 atoms, 10×10×10 k-mesh, 6 steps): 4.3 min on 16 vCPUs (AMD EPYC)"}, {"method": "PBE, from the elastic constants", "program": "our DFT code", "structure_from": "PBE", "calculation": "Christoffel's equation for sound", "values": {"longitudinal speed of sound": 5.19, "transverse speed of sound": 2.79, "Debye temperature": 344}, "vCPU_hours": 9.9, "longest_run": "Our DFT code, PBE relaxation in a fixed cell for the elastic constants (12 atoms, 11×11×11 k-mesh, 6 steps): 9.4 min on 16 vCPUs (Intel Xeon)"}, {"method": "PBEsol, from the elastic constants", "program": "our DFT code", "structure_from": "PBEsol", "calculation": "Christoffel's equation for sound", "values": {"longitudinal speed of sound": 5.42, "transverse speed of sound": 2.82, "Debye temperature": 355}, "vCPU_hours": 9.7, "longest_run": "Our DFT code, PBEsol relaxation in a fixed cell for the elastic constants (12 atoms, 11×11×11 k-mesh, 5 steps): 8.9 min on 16 vCPUs (Intel Xeon)"}, {"method": "revPBE, from the elastic constants", "program": "our DFT code", "structure_from": "revPBE", "calculation": "Christoffel's equation for sound", "values": {"longitudinal speed of sound": 5.05, "transverse speed of sound": 2.76, "Debye temperature": 338}, "vCPU_hours": 8.4, "longest_run": "Our DFT code, revPBE relaxation in a fixed cell for the elastic constants (12 atoms, 11×11×11 k-mesh, 5 steps): 5.4 min on 16 vCPUs (Intel Xeon)"}, {"method": "RPBE, from the elastic constants", "program": "our DFT code", "structure_from": "RPBE", "calculation": "Christoffel's equation for sound", "values": {"longitudinal speed of sound": 5.0, "transverse speed of sound": 2.75, "Debye temperature": 335}, "vCPU_hours": 10.0, "longest_run": "Our DFT code, RPBE relaxation in a fixed cell for the elastic constants (12 atoms, 1,210 k-points, 5 steps): 7.0 min on 16 vCPUs (Intel Xeon)"}], "GGAs with dispersion forces": [{"method": "BEEF-vdW, from the elastic constants", "program": "VASP 6.6.1", "structure_from": "BEEF-vdW", "calculation": "Christoffel's equation for sound", "values": {"longitudinal speed of sound": 4.99, "transverse speed of sound": 2.7, "Debye temperature": 331}}, {"method": "optB86b-vdW, from the elastic constants", "program": "VASP 6.6.1", "structure_from": "optB86b-vdW", "calculation": "Christoffel's equation for sound", "values": {"longitudinal speed of sound": 5.23, "transverse speed of sound": 2.71, "Debye temperature": 338}}, {"method": "optB88-vdW, from the elastic constants", "program": "VASP 6.6.1", "structure_from": "optB88-vdW", "calculation": "Christoffel's equation for sound", "values": {"longitudinal speed of sound": 5.16, "transverse speed of sound": 2.7, "Debye temperature": 334}}, {"method": "PBE+D3, from the elastic constants", "program": "our DFT code", "structure_from": "PBE+D3", "calculation": "Christoffel's equation for sound", "values": {"longitudinal speed of sound": 5.31, "transverse speed of sound": 2.75, "Debye temperature": 345}, "vCPU_hours": 7.7, "longest_run": "Our DFT code, PBE+D3 relaxation in a fixed cell for the elastic constants (12 atoms, 11×11×11 k-mesh, 6 steps): 6.8 min on 16 vCPUs (AMD EPYC)"}, {"method": "rev-vdW-DF2, from the elastic constants", "program": "VASP 6.6.1", "structure_from": "rev-vdW-DF2", "calculation": "Christoffel's equation for sound", "values": {"longitudinal speed of sound": 5.2, "transverse speed of sound": 2.72, "Debye temperature": 338}}, {"method": "revPBE+D3, from the elastic constants", "program": "our DFT code", "structure_from": "revPBE+D3", "calculation": "Christoffel's equation for sound", "values": {"longitudinal speed of sound": 5.3, "transverse speed of sound": 2.67, "Debye temperature": 338}, "vCPU_hours": 9.1, "longest_run": "Our DFT code, revPBE+D3 relaxation in a fixed cell for the elastic constants (12 atoms, 11×11×11 k-mesh, 5 steps): 5.8 min on 16 vCPUs (AMD EPYC)"}, {"method": "rVV10, from the elastic constants", "program": "VASP 6.6.1", "structure_from": "rVV10", "calculation": "Christoffel's equation for sound", "values": {"longitudinal speed of sound": 5.15, "transverse speed of sound": 2.71, "Debye temperature": 333}}, {"method": "vdW-DF-cx, from the elastic constants", "program": "VASP 6.6.1", "structure_from": "vdW-DF-cx", "calculation": "Christoffel's equation for sound", "values": {"longitudinal speed of sound": 5.28, "transverse speed of sound": 2.72, "Debye temperature": 341}}, {"method": "vdW-DF2, from the elastic constants", "program": "VASP 6.6.1", "structure_from": "vdW-DF2", "calculation": "Christoffel's equation for sound", "values": {"longitudinal speed of sound": 4.82, "transverse speed of sound": 2.62, "Debye temperature": 312}}, {"method": "vdW-DF3-opt2, from the elastic constants", "program": "VASP 6.6.1", "structure_from": "vdW-DF3-opt2", "calculation": "Christoffel's equation for sound", "values": {"longitudinal speed of sound": 5.23, "transverse speed of sound": 2.72, "Debye temperature": 339}}], "meta-GGAs": [{"method": "LAK, from the elastic constants", "program": "VASP 6.6.1", "structure_from": "LAK", "calculation": "Christoffel's equation for sound", "values": {"longitudinal speed of sound": 5.42, "transverse speed of sound": 2.99, "Debye temperature": 366}}, {"method": "MS2, from the elastic constants", "program": "VASP 6.6.1", "structure_from": "MS2", "calculation": "Christoffel's equation for sound", "values": {"longitudinal speed of sound": 5.31, "transverse speed of sound": 2.77, "Debye temperature": 347}}, {"method": "OFR2, from the elastic constants", "program": "VASP 6.6.1", "structure_from": "OFR2", "calculation": "Christoffel's equation for sound", "values": {"longitudinal speed of sound": 5.31, "transverse speed of sound": 2.77, "Debye temperature": 348}}, {"method": "revTPSS, from the elastic constants", "program": "VASP 6.6.1", "structure_from": "revTPSS", "calculation": "Christoffel's equation for sound", "values": {"longitudinal speed of sound": 5.15, "transverse speed of sound": 2.63, "Debye temperature": 329}}, {"method": "r²SCAN+D3, from the elastic constants", "program": "our DFT code", "structure_from": "r²SCAN+D3", "calculation": "Christoffel's equation for sound", "values": {"longitudinal speed of sound": 5.46, "transverse speed of sound": 2.86, "Debye temperature": 360}, "vCPU_hours": 2.2, "longest_run": "Our DFT code, r²SCAN+D3 relaxation in a fixed cell for the elastic constants (12 atoms, 294 k-points, 5 steps): 2.1 min on 16 vCPUs (AMD EPYC)"}, {"method": "r²SCAN+D4, from the elastic constants", "program": "our DFT code", "structure_from": "r²SCAN+D4", "calculation": "Christoffel's equation for sound", "values": {"longitudinal speed of sound": 5.45, "transverse speed of sound": 2.86, "Debye temperature": 360}, "vCPU_hours": 19, "longest_run": "Our DFT code, r²SCAN+D4 relaxation in a fixed cell for the elastic constants (12 atoms, 11×11×11 k-mesh, 6 steps): 21 min on 16 vCPUs (Intel Xeon)"}, {"method": "r²SCAN+rVV10, from the elastic constants", "program": "our DFT code", "structure_from": "r²SCAN+rVV10", "calculation": "Christoffel's equation for sound", "values": {"longitudinal speed of sound": 5.46, "transverse speed of sound": 2.85, "Debye temperature": 358}, "vCPU_hours": 12, "H100_GPU_hours": 0.012, "longest_run": "Our DFT code, r²SCAN+rVV10 relaxation in a fixed cell for the elastic constants (12 atoms, 11×11×11 k-mesh, 6 steps): 14 min on 16 vCPUs (Intel Xeon)"}, {"method": "r²SCAN, from the elastic constants", "program": "our DFT code", "structure_from": "r²SCAN", "calculation": "Christoffel's equation for sound", "values": {"longitudinal speed of sound": 5.41, "transverse speed of sound": 2.87, "Debye temperature": 359}, "vCPU_hours": 14, "longest_run": "Our DFT code, r²SCAN relaxation in a fixed cell for the elastic constants (12 atoms, 11×11×11 k-mesh, 5 steps): 18 min on 16 vCPUs (Intel Xeon)"}, {"method": "r²SCAN, from the elastic constants", "program": "VASP 6.6.1", "structure_from": "r²SCAN", "calculation": "Christoffel's equation for sound", "values": {"longitudinal speed of sound": 5.43, "transverse speed of sound": 2.88, "Debye temperature": 359}}, {"method": "SCAN, from the elastic constants", "program": "VASP 6.6.1", "structure_from": "SCAN", "calculation": "Christoffel's equation for sound", "values": {"longitudinal speed of sound": 5.45, "transverse speed of sound": 2.89, "Debye temperature": 362}}], "hybrid functionals": [{"method": "B3LYP, from the polycrystal's moduli", "program": "our DFT code", "structure_from": "B3LYP", "calculation": "small strains in a hybrid", "notes": ["Our DFT code strained the relaxed crystal in B3LYP. Its stresses are corrected for a coarse k-mesh by runs of r²SCAN.", "Those differ slightly, which adds to the error of any difference between the runs, and can by itself fail a check."], "values": {"Debye temperature": 350}, "vCPU_hours": 16, "longest_run": "Our DFT code, r²SCAN relaxation in a fixed cell for the elastic constants (12 atoms, 9×9×9 k-mesh, 6 steps): 11 min on 16 vCPUs (Intel Xeon)"}, {"method": "HSE06+D3, from the polycrystal's moduli", "program": "our DFT code", "structure_from": "HSE06+D3", "calculation": "small strains in HSE06", "notes": ["Our DFT code strained the relaxed crystal in HSE06+D3. Its stresses are corrected for a coarse k-mesh by runs of r²SCAN+rVV10."], "values": {"Debye temperature": 357}, "vCPU_hours": 4.8, "longest_run": "Our DFT code, r²SCAN+rVV10 relaxation in a fixed cell for the elastic constants (12 atoms, 294 k-points, 5 steps): 2.1 min on 16 vCPUs (Intel Xeon)"}, {"method": "HSE06, from the polycrystal's moduli", "program": "our DFT code", "structure_from": "HSE06", "calculation": "small strains in HSE06", "notes": ["Our DFT code strained the relaxed crystal in HSE06. Its stresses are corrected for a coarse k-mesh by runs of r²SCAN."], "values": {"Debye temperature": 354}, "vCPU_hours": 5.0, "longest_run": "Our DFT code, r²SCAN relaxation in a fixed cell for the elastic constants (12 atoms, 294 k-points, 5 steps): 2.6 min on 16 vCPUs (Intel Xeon)"}, {"method": "HSEsol, from the polycrystal's moduli", "program": "our DFT code", "structure_from": "HSEsol", "calculation": "small strains in a hybrid", "notes": ["Our DFT code strained the relaxed crystal in HSEsol. Its stresses are corrected for a coarse k-mesh by runs of r²SCAN."], "values": {"Debye temperature": 365}, "vCPU_hours": 17, "longest_run": "Our DFT code, HSEsol relaxation in a fixed cell for the elastic constants (12 atoms, 36 k-points, 5 steps): 14 min on 16 vCPUs (Intel Xeon)"}, {"method": "PBE0, from the polycrystal's moduli", "program": "our DFT code", "structure_from": "PBE0", "calculation": "small strains in a hybrid", "notes": ["Our DFT code strained the relaxed crystal in PBE0. Its stresses are corrected for a coarse k-mesh by runs of r²SCAN."], "values": {"Debye temperature": 356}, "vCPU_hours": 6.8, "longest_run": "Our DFT code, r²SCAN relaxation in a fixed cell for the elastic constants (12 atoms, 294 k-points, 5 steps): 4.2 min on 16 vCPUs (Intel Xeon)"}, {"method": "r²SCAN0, from the polycrystal's moduli", "program": "our DFT code", "structure_from": "r²SCAN0", "calculation": "small strains in a hybrid", "notes": ["Our DFT code strained the relaxed crystal in r²SCAN0. Its stresses are corrected for a coarse k-mesh by runs of r²SCAN."], "values": {"Debye temperature": 361}, "vCPU_hours": 4.5, "longest_run": "Our DFT code, r²SCAN relaxation in a fixed cell for the elastic constants (12 atoms, 294 k-points, 5 steps): 93 s on 16 vCPUs (AMD EPYC)"}, {"method": "r²SCANh, from the polycrystal's moduli", "program": "our DFT code", "structure_from": "r²SCANh", "calculation": "small strains in a hybrid", "notes": ["Our DFT code strained the relaxed crystal in r²SCANh. Its stresses are corrected for a coarse k-mesh by runs of r²SCAN."], "values": {"Debye temperature": 364}, "vCPU_hours": 3.5, "longest_run": "Our DFT code, r²SCANh relaxation in a fixed cell for the elastic constants (12 atoms, 36 k-points, 3 steps): 66 s on 16 vCPUs (Intel Xeon)"}]}}